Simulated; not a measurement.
{"formula": "TaPd4Pt", "space_group": "C2/m", "property": "orbital make-up of the electronic states", "method": {"name": "r²SCAN, with Löwdin's projections of the states", "program": "our DFT code", "known_error": "In our tests on 61 crystals, our DFT code and VASP agreed within 0.05 eV on a centre and 1 point on a share nine times in ten, but another choice of orbitals often changes a share by 10 to 60% of itself, and typically moves a centre by 0.1 eV, or by 0.3 for an early metal's d and 0.7 for a metal's p."}, "notes": ["Our DFT code projects the states on free atoms' orbitals, made orthogonal by Löwdin's method, and our own script averages over energy, so counts and shares are approximate.", "A shell's centre is the mean energy of the middle 80% of its filled states, over all its element's atoms, and its marks are the means around their 10% and 90% points. Its count includes its share of the bonds, so a formally empty shell has one too.", "Energies are from the Fermi level, and states are counted down to −12 eV, or −17 for Ta 5d. A shell may have gaps between its marks, so its centre is a mean and needn't be a level. Weight in a distant band can pull a mark far out, and the centre too.", "Densities of states are of both spins, and are converged to about 5%, except beside narrow peaks and in dips. Those at the Fermi level are averaged over about 0.1 eV, so beside a steep edge they take in its tail.", "The rest of the states lies in shells that aren't named, such as most elements' outer s, or in no orbital, as between the atoms. Most metals' empty p shells aren't projected on, so their neighbours' counts and shares take in part of that weight.", "These states are calculated without spin–orbit coupling, which would split Pt 5d and Ta 5d."], "values": {"filled_shells": {"Ta 5d": {"electrons_per_atom": 3.6, "centre_eV": -3.44, "lower_mark_eV": -5.7, "upper_mark_eV": -0.6}, "Pd 4d": {"electrons_per_atom": 9.2, "centre_eV": -3.32, "lower_mark_eV": -5.5, "upper_mark_eV": -1.2}, "Pt 5d": {"electrons_per_atom": 9.0, "centre_eV": -3.52, "lower_mark_eV": -5.6, "upper_mark_eV": -0.9}}, "states_at_the_fermi_level_per_eV_per_atom": 0.71, "mean_states_per_eV_per_atom_in_ranges_from_the_fermi_level": {"−1.5 to 0 eV": 0.88, "−0.3 to 0 eV": 0.6, "0 to 0.3 eV": 0.82, "0 to 1.5 eV": 0.56}, "shares_at_the_fermi_level_percent": {"Pd 4d": 38, "Ta 5d": 27, "Pt 5d": 16, "the rest": 19}, "states_at_the_fermi_level_per_eV_per_atom_of_its_element": {"Ta 5d": 1.13, "Pd 4d": 0.4, "Pt 5d": 0.68}}, "structure": {"cell": {"a": 4.848, "b": 8.34, "c": 4.794, "beta": 109.96}, "sites": [["Ta", "2a", 0, 0, 0], ["Pd", "4g", 0, 0.3342, 0], ["Pd", "4h", 0, 0.1643, 0.5], ["Pt", "2d", 0, 0.5, 0.5]], "relaxed_in": "r²SCAN", "starting_structure": "a calculated one from the Alexandria database"}, "ground_state": {"method": "r²SCAN", "program": "our DFT code", "energy_above_hull_meV_per_atom": 101, "magnetic_order": "none"}, "notes_on_the_results": {"notes": ["Within 1.5 eV of the Fermi level the density of states, per eV and atom and averaged over about 0.1 eV, is highest (1.32) at the lower end of that range. Within 1.5 eV of the Fermi level it is lowest (0.30) at +0.95 eV."]}, "run_times": {"this_property": ["Our DFT code, r²SCAN single point with density of states (6 atoms, 648 k-points, 4,335-point k-mesh for the density of states): 28 s on 16 vCPUs (AMD EPYC)."]}}